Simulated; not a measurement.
{"formula": "V3O4F2", "space_group": "C2/m", "property": "magnetic ground state among collinear orders", "method": {"name": "r²SCAN+U (U = 1 eV on V)", "program": "dft", "known_error": "On oxides and halides with a U in our tests, it told rightly whether a magnet has a net moment or is an antiferromagnet in 158 of 184, missed measured ordered moments by 0.3 μB on average, and gave an order to 10 of 11 that really have none. Its competing phases and elements may have used any of our builds. Put on one zero, their energies agreed within 0.13 meV per atom in nine of ten, but about one magnetic run in fifty ended in another state."}, "notes": ["The moments are spins alone, and a site's is that within a sphere whose radius is about 0.4 of its atom's shortest bond.", "A label such as V1 counts that element's sites, in the structure's order.", "In our tests on oxides, the gap in r²SCAN with a U missed measured ones by 0.5 eV on average, and was about as often too wide as too narrow."], "caution": "Some of these results are doubtful; see the notes after them.", "structure": {"cell": {"a": 6.848, "b": 6.323, "c": 8.885, "beta": 90.25}, "sites": [["V", "2a", 0, 0, 0], ["V", "2d", 0, 0.5, 0.5], ["V", "4i", 0.0001, 0, 0.3251], ["V", "4i", 0.452, 0, 0.1653], ["O", "4g", 0, 0.3072, 0], ["O", "4i", 0.1981, 0, 0.165], ["O", "8j", 0.0039, 0.3021, 0.6693], ["F", "4i", 0.1952, 0, 0.4994], ["F", "4i", 0.2041, 0, 0.8358]], "relaxed_in": "r²SCAN+U (U = 1 eV on V)", "starting_structure": "a calculated one from the Materials Project"}, "values": {"magnetic_order": "ferrimagnetic", "kind_of_order_is_decided_in_this_method": false, "net_moment_μB_per_formula_unit": 3.0, "magnetisation_T": 0.36, "site_moments_μB": {"V1": -1.47, "V2": 1.48, "V3": 1.52, "V4": 0.83, "O2": -0.06, "O3": -0.05}, "list_of_orders": [{"order": "parallel spins", "energy_meV_per_magnetic_atom": 0}, {"order": "the ground state's order (spins opposed in all of the V1–V3 pairs at 2.94 Å, none of the V2–V4 pairs at 3.02 Å, none of the V3–V4 pairs at 3.39 Å, all of the V1–V4 pairs at 3.42 Å and none of the V2–V3 pairs at 3.73 Å)", "energy_meV_per_magnetic_atom": 5.3}, {"order": "spins opposed in all of the V1–V3 pairs at 2.94 Å, none of the V2–V4 pairs at 3.02 Å, all of the V3–V4 pairs at 3.39 Å, none of the V1–V4 pairs at 3.42 Å and all of the V2–V3 pairs at 3.73 Å", "energy_meV_per_magnetic_atom": 8.5}]}, "ground_state": {"method": "r²SCAN+U", "program": "dft", "energy_above_hull_meV_per_atom": 26}, "notes_on_the_results": {"notes": ["By their coarse meshes of k-points, the list's energies can be several meV off.", "Another structure of this formula, one from the Materials Project in space group Pmn2_1, lies 25 meV per atom below the crystal.", "The magnetic order is undecided, since the lowest states are too close to rank with confidence. One of them has a net moment of 5.0 μB per formula unit, and the values are for another. Spins are opposed in all of the V1–V3 pairs at 2.89 Å and in none of the V2–V4 pairs at 2.99 Å.", "This is the lowest state found from 29 collinear starts. The list's distances and energies, per V, are from rougher runs with fewer k-points, on the structure relaxed from parallel spins. With the two compared states relaxed and with the full k-points, this state lies 0.7 meV per V below parallel spins. The gap depends on the order: in r²SCAN+U and on the same k-points, another state, with a net moment of 5.0 μB per formula unit, has a gap that is 0.06 eV narrower. The list leaves out further states, from +9.6 up.", "The electrons with a U may settle in several states, and this is the lowest that a search found in this cell."]}}